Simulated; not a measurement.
{"formula": "YbFe2O4", "space_group": "C2/m", "property": "a calculation that gave no result", "of": {"calculation": "the phonons' Boltzmann equation", "settings": {"functional": "r2SCAN+U", "temperature": 300, "grain": 100}}, "method": {"name": "the phonons' Boltzmann equation, for the crystal as relaxed in r²SCAN+U (U = 2.5 eV on Fe)", "program": "dft"}, "notes": ["The remaining notes are on the crystal's structure and ground state.", "A real form can lie above another if it is made at high pressure or temperature. DFT can also misrank two forms, as r²SCAN puts rutile above anatase, and hcp Co above bcc.", "r²SCAN binds trivalent Yb too weakly, by about 0.6 eV for each Yb atom beyond its usual error, and divalent YbCl₂ by 0.4, in our tests against measurement. It also puts Yb's filled 4f levels too high, which narrows the gap of a compound of divalent Yb or closes it.", "r²SCAN+U can choose the wrong magnetic order, or give one to a crystal that really has none.", "With a U, an order of the d orbitals can distort a crystal far more than it really does."], "caution": "The crystal's structure or ground state is in some doubt; see the notes after the results.", "structure": {"cell": {"a": 5.996, "b": 3.456, "c": 8.594, "beta": 103.11}, "sites": [["Yb", "2a", 0, 0, 0], ["Fe", "4i", 0.2155, 0, 0.6432], ["O", "4i", 0.1293, 0, 0.3876], ["O", "4i", 0.2924, 0, 0.8727]], "relaxed_in": "r²SCAN+U (U = 2.5 eV on Fe)", "starting_structure": "a measured one from the Crystallography Open Database"}, "ground_state": {"method": "r²SCAN+U", "program": "dft", "energy_above_hull_meV_per_atom": 29, "magnetic_order": "ferrimagnetic", "kind_of_order_is_decided_in_this_method": false}, "notes_on_the_results": {"notes": ["The conductivity isn't settled, since in 1 of the first 2 pairs of displaced supercells the electrons settled with other magnetic moments than the crystal's at rest. The supercells have other k-points and another smearing than the ground state, which can change a metal's moments too.", "The remaining notes are on the crystal's structure and ground state.", "The crystal's structure is within 0.1 Å of space group R-3m.", "The crystal's relaxation began in space group R-3m with 7 atoms in the primitive cell, and didn't keep that symmetry.", "One compound that might be among its lowest competing phases, Yb₄Fe₉O₁₇ (structure by analogy, space group C2, with 30 atoms in its primitive cell), went uncalculated, so the energy above the hull may be too low.", "Another structure of this formula, one from the Materials Project in space group P2/m, lies 10 meV per atom below the crystal.", "The lowest calculated mixture of competing phases rests on the fitted energy of Fe, with which that metal's compounds are usually off by 0.1 eV for each of its atoms, and seldom by over 0.3. Alloys and other metal-rich compounds of Fe are left out in r²SCAN+U, and one of them might lower the mixture.", "The magnetic order is undecided, since the lowest states are too close to rank with confidence.", "The crystal comes out as a metal with its U, which suits insulators: a U favours moments, and an order of charges or orbitals that would open a gap can be missed."]}, "run_times": {"this_calculation": ["Drawing of randomly displaced supercells: 2 s on 4 vCPUs (AMD EPYC).", "r²SCAN+U single point, with its SCF unconverged, 4 runs (spin-polarised): from 14 min (42 atoms, 36 k-points) to 70 min (70 atoms, 24 k-points) on 16 vCPUs (AMD EPYC), summing to 2.8 h.", "r²SCAN+U single point, 4 runs (spin-polarised): from 23 min (42 atoms, 36 k-points) to 2.6 h (70 atoms, 24 k-points) on 32 vCPUs, summing to 4.9 h.", "Together these used 203 vCPU-hours."]}}